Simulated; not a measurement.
{"formula": "Ga2SeO6", "space_group": "P4_2/mnm", "property": "relaxed structure and formation energy", "method": {"name": "r²SCAN", "program": "dft", "known_error": "On oxides and halides in our tests, it missed measured formation enthalpies by 0.07 eV per atom and volumes by 1% on average. Its competing phases and elements may have used any of our builds. Put on one zero, their energies agreed within 0.13 meV per atom in nine of ten, but about one magnetic run in fifty ended in another state."}, "notes": ["A learned potential took the relaxation's first steps, and DFT finished it. No distortion of lower symmetry was looked for, except any that an order of spins or orbitals brings, so the crystal may be unstable against one.", "The hull is built from a list of measured and predicted phases of these elements, in the same method. Most of those were relaxed by a learned potential and then loosely by DFT, which in a few left the potential's cell as it was.", "A label such as O1 counts that element's sites, in the structure's order.", "The formation energy is relative to α-Ga, trigonal Se and O₂ molecules.", "Our list of phases has no other structure of this formula, so none was compared."], "values": {"formation_energy_eV_per_atom": -1.367, "energy_above_hull_meV_per_atom": 60, "cohesive_energy_eV_per_atom": 4.17, "band_gap_eV": 1.08, "gap_is_direct": true, "least_direct_gap_eV": 1.08, "density_g_per_cm3": 6.03, "volume_Å3_per_atom": 9.62, "magnetic_order": "none", "dimensions_of_bonding": 3, "is_polar": false, "nearest_neighbours_Å": {"Se–O": 1.8, "Ga–O": 1.96}, "neighbours": {"Ga": "6 O (4 at 1.96 and 2 at 1.97 Å) [GaO₆ octahedron, angles 74 to 100°]", "Se": "6 O (4 at 1.80 and 2 at 1.83 Å) [SeO₆ octahedron, angles 82 to 98°]", "O1": "1 Se at 1.83 Å and 2 Ga at 1.96 Å", "O2": "1 Se at 1.80 Å and 2 Ga at 1.96 and 1.97 Å"}, "shortest_distances_of_other_pairs_Å": {"Ga–Ga": 2.87}, "lowest_mixture_of_other_formulas": [{"formula": "Ga2(SeO4)3", "space_group": "R-3", "share_of_atoms": 0.63, "formation_energy_eV_per_atom": -1.039, "structure_is_by_analogy": true}, {"formula": "Ga2O3", "space_group": "C2/m", "share_of_atoms": 0.37, "formation_energy_eV_per_atom": -2.087, "structure_is_from": "the Materials Project"}], "energy_above_that_mixture_meV_per_atom": 60}, "structure": {"cell": {"a": 4.462, "c": 8.696}, "sites": [["Ga", "4e", 0, 0, 0.3349], ["Se", "2a", 0, 0, 0], ["O", "4f", 0.2893, 0.2893, 0], ["O", "8j", 0.3122, 0.3122, 0.3443]], "relaxed_in": "r²SCAN", "before_relaxation": {"source": "a calculated one from the Open Quantum Materials Database", "space_group": "P4_2/mnm", "cell": {"a": 4.472, "c": 8.776}, "sites": [["Ga", "4e", 0, 0, 0.3347], ["Se", "2a", 0, 0, 0], ["O", "4f", 0.2904, 0.2904, 0], ["O", "8j", 0.3117, 0.3117, 0.3436]]}}, "notes_on_the_results": {"notes": ["Through its 6 O, Ga shares edges with 1 Ga and 1 Se, and corners with 4 Ga (Ga–O–Ga 125°) and 4 Se. Through its 6 O, Se shares edges with 2 Ga, and corners with 8 Ga.", "The relaxed crystal is itself among the listed phases, one built by analogy with a form of Ga₂TeO₆.", "No moments survive from a start with parallel spins.", "The band gap is direct, at Γ.", "At its size, the gap in r²SCAN is typically 20 to 40% too narrow, by our tests, and can be under half the real one."]}, "run_times": {"relaxation_and_ground_state": ["The learned potential PET-MAD, first guess at the structure, which DFT may not use (18 atoms): 14 s on 4 vCPUs (AMD EPYC).", "r²SCAN single point, 2 runs (18 atoms): 12 s (75 k-points, spin-polarised) and 14 s (216 k-points) on 4 vCPUs (AMD EPYC).", "r²SCAN relaxation (18 atoms, 75 k-points, 5 steps): 13 s on 4 vCPUs (AMD EPYC).", "r²SCAN single point with band energies, 2 runs (18 atoms, 75 k-points): 8 s (bands at 3 k-points) and 13 s (bands at 58 k-points) on 4 vCPUs (AMD EPYC).", "Together these used 4.9 vCPU-minutes."]}}